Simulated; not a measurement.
{"film": "amorphous ZrSiO₄", "guest": "Ir", "method": "Plane-wave PAW DFT in our DFT code, at Γ, in fixed periodic cells with one added atom of the guest. Many starts were proposed by a learned potential, and r²SCAN found every structure here, with a cutoff of 330 eV, coarse grids and a held total spin. Energies are single points at those structures, with a free spin and the program's search for lower electronic states, in r²SCAN, r²SCAN+rVV10 and PBEsol at 570 eV, and in HSE06 and DD-PBE0 at 510 eV. (The cutoffs are smooth, and the program's warnings quote their upper ends, 10% higher.) Another method may prefer another site, spin or path than r²SCAN's. DD-PBE0 is PBE0 with 1/ε∞ of exact exchange, here 0.3. A full shell with a wide gap was tested for a magnetic state only in r²SCAN. There is no spin–orbit coupling, and no thermal or zero-point term. A cell's highest filled and lowest empty Kohn–Sham levels are given where they lie at the guest, shifted for its images, which can put them outside the gap.", "cells": "The film is modelled by 6 periodic cells, with no surface, which were chosen from 8 for a low energy, a wide gap and few dangling bonds. First the learned potential PET-MAD-S 1.6 quenched them from the melt at a median rate of about 70 K/ps, with springs to keep hot anions from pairing. r²SCAN, in an earlier build of our DFT code, then aged each by keeping whichever of over 100 local disturbances lowered it, and r²SCAN+rVV10 relaxed it to zero stress. This record uses 2 of them.", "check_against_measurements": "We found no measured energy of solution or charge level to check these against. Ten ions' bonds in silica, two silicate glasses and As₂Se₃ were a mean of 3.7% from those in X-ray absorption, and mostly too long, which missed our mark of 3%. The measured ions have compensating charges nearby, which these lack, and six are in a glass of another composition.", "known_errors": "Cells scatter by a median 0.14 eV, and in 10 trials another seed's first search moved the stablest energy by a mean of 0.15 eV (each about 6% of a typical one), and at worst by 0.65 eV. In cells four times as large, 9 energies at charge +1 moved by a mean of 0.02 eV (about 1%), 16 at +2 by 0.10 eV (2%), and 10 at higher charges by 0.25 eV (5%), and at worst by 0.53 eV. About a tenth of charged sites have a potential that is centred away from the guest, and can be further off. VASP's r²SCAN, at the same structures, differed from 21 energies of solution by a mean of 0.04 eV (1.5%). A search twice as hard found a site over 0.1 eV lower for 16 of 81 charges, and ended that much higher for 3. Real films have rarer and deeper sites, and other defects, than a few small cells do, and their density may differ.", "film_alone": {"atoms_in_a_cell": {"O": 72, "Si": 18, "Zr": 18}, "density_g_per_cm3": 3.84, "r²SCAN_permittivity_at_Γ_as_a_median_of_three_cells": {"static": 10.43, "optical": 3.29}, "gap_at_Γ_eV": {"r²SCAN": 4.34, "r²SCAN+rVV10": 4.32, "PBEsol": 3.81, "HSE06": 5.51, "DD-PBE0": 6.78}}, "definitions": "An energy of solution is that of moving one atom from its own crystal (fcc Ir, relaxed in each semilocal method on a dense mesh), or from the vacuum, to the lowest site found in a cell. Any electrons go to or from the middle of that method's gap. A real contact sets another Fermi level, and each eV higher adds the charge × 1 eV, so a negative energy needn't mean that the metal dissolves. A charge is the whole cell's, and needn't be the guest's oxidation state. Its images are corrected by Kumagai and Oba's scheme. Charges from −1 to +3 were tried. A learned potential relaxed over 100 starts in a cell, in its voids and its bonds, and at each charge r²SCAN relaxed the lowest few and some others. In cell 1 r²SCAN also started from low sites found there for Ta, Al and Au. In cell 2 r²SCAN also started from low sites found there for Au and Zn. The guest replaces no atom, so a slow reaction with the film could end lower. A charge has values only if r²SCAN leaves no loose electron, hole or spin in the film in at least half of the cells, though the film's own bonds may take up or give a pair of electrons. A level under 0 or over the gap lies in a band. Two of the film's atoms count as bonded up to 0.33 Å over their covalent radii's sum, unless both are Si, Ge, B or P and they share two or more N, O or C neighbours. A bond is listed as broken or made only if their distance also changes by over 0.5 Å, and a metal's contacts with metals, Si or Ge aren't listed.", "stablest_charge_at_mid-gap": {"r²SCAN": "+1", "r²SCAN+rVV10": "+1", "PBEsol": "+1", "HSE06": "+1", "DD-PBE0": "+1"}, "its_mean_energy_of_solution_eV": {"from_its_crystal": {"r²SCAN": 2.76, "r²SCAN+rVV10": 2.72, "PBEsol": 2.8}, "from_the_free_atom": {"r²SCAN": -4.34, "r²SCAN+rVV10": -4.85, "PBEsol": -5.58, "HSE06": -3.99, "DD-PBE0": -3.95}}, "references'_moments_μB": {"the_free_atom": 3.0}, "mean_charge_levels_over_the_valence_edge_eV": {"r²SCAN": {"+3/+2": 1.3, "+2/+1": 1.69, "+1/0": 2.94, "0/−1": 3.04}, "r²SCAN+rVV10": {"+3/+2": 1.31, "+2/+1": 1.67, "+1/0": 2.92, "0/−1": 3.05}, "PBEsol": {"+3/+1": 1.19, "+1/−1": 2.71}, "HSE06": {"+3/+2": 2.11, "+2/+1": 2.42, "+1/0": 3.84, "0/−1": 3.86}, "DD-PBE0": {"+3/+2": 2.78, "+2/+1": 3.14, "+1/0": 4.53, "0/−1": 4.61}}, "methods_agree_on": {"the_stablest_charge": true, "the_sign_from_its_crystal": true, "the_sign_from_the_free_atom": true}, "by_charge": {"−1": {"mean_from_its_crystal_eV": {"r²SCAN": 4.39, "r²SCAN+rVV10": 4.37, "PBEsol": 4.41}, "mean_from_the_free_atom_eV": {"r²SCAN": -2.71, "r²SCAN+rVV10": -3.21, "PBEsol": -3.96, "HSE06": -1.81, "DD-PBE0": -1.59}, "r²SCAN_lowest_sites": {"cell 1": {"from_its_crystal_eV": 4.21, "the_same_in_VASP_6.6.1_eV": 4.2, "charge_correction_in_that_eV": 0.14, "film's_bonds_changed": {"broken": {"Zr–O": 1}, "made": {"Zr–O": 1}}, "neighbours_Å": "O 1.95, O 2.12, Zr 2.37, O 2.53", "guest's_Bader_charge_e": -0.18, "cell's_moment_μB": 0, "highest_filled_level": {"over_the_film's_valence_edge_eV": 3.02, "share_on_the_guest": 0.71}, "atoms_within_3.6_Å_of_the_guest_xyz": "O 0.23 1.55 -1.17; O 0.08 -1.57 1.43; Zr -1.74 -0.03 1.60; O 2.28 -0.31 1.05; O -0.32 -1.91 -1.92; Zr -0.78 -2.65 -0.12; Zr 0.43 2.81 0.42; O -2.61 -1.83 1.00; Zr 2.15 -2.22 1.44; O -3.36 0.70 0.46; O -2.59 1.10 -2.06; O -1.74 3.07 -0.20"}, "cell 2": {"from_its_crystal_eV": 4.58, "charge_correction_in_that_eV": 0.16, "film's_bonds_changed": {"broken": {"Si–O": 1}, "made": {"Zr–O": 1}}, "neighbours_Å": "O 2.04, O 2.12, O 2.19, Si 2.26, Zr 2.48", "guest's_Bader_charge_e": -0.35, "cell's_moment_μB": 0, "highest_filled_level": {"over_the_film's_valence_edge_eV": 2.04, "share_on_the_guest": 0.65}, "lowest_empty_level": {"over_the_film's_valence_edge_eV": 4.22, "share_on_the_guest": 0.25}, "atoms_within_3.6_Å_of_the_guest_xyz": "O 0.53 -1.53 -1.24; O -0.03 1.69 1.28; O -0.24 -0.72 2.06; Si -1.93 -0.17 -1.17; Zr 1.28 0.58 -2.04; O 2.25 2.01 -0.65; O -2.12 1.19 -2.04; O -1.95 -1.47 -2.13; Si -1.04 2.94 0.96; Zr 0.78 0.89 3.07; Si -1.58 -0.55 2.98; O -3.38 -0.36 -0.33; Zr 2.39 -2.35 -0.65; O 2.73 1.00 1.87; O 1.45 -3.10 0.92; O -2.53 2.42 0.69"}}}, "0": {"mean_from_its_crystal_eV": {"r²SCAN": 3.53, "r²SCAN+rVV10": 3.48, "PBEsol": 3.71}, "mean_from_the_free_atom_eV": {"r²SCAN": -3.58, "r²SCAN+rVV10": -4.09, "PBEsol": -4.66, "HSE06": -2.91, "DD-PBE0": -2.8}, "r²SCAN_lowest_sites": {"cell 1": {"from_its_crystal_eV": 3.15, "the_same_in_VASP_6.6.1_eV": 3.15, "film's_bonds_changed": {"broken": {"Zr–O": 1}, "made": {"Zr–O": 2}}, "neighbours_Å": "O 1.94, O 2.09, O 2.23, Zr 2.52", "guest's_Bader_charge_e": 0.16, "cell's_moment_μB": 1.0, "guest's_Hirshfeld_moment_μB": 0.78, "highest_filled_level": {"over_the_film's_valence_edge_eV": 1.71, "share_on_the_guest": 0.61}, "lowest_empty_level": {"over_the_film's_valence_edge_eV": 3.63, "share_on_the_guest": 0.65}, "atoms_within_3.6_Å_of_the_guest_xyz": "O 0.13 1.53 -1.18; O -0.14 -1.64 1.30; O 1.96 -0.23 1.05; Zr -1.88 -0.23 1.66; Zr -0.92 -2.70 -0.34; Zr 0.33 2.85 0.35; O -0.53 -1.93 -2.11; Zr 1.98 -2.24 1.32; O -2.75 -1.85 0.50; Si 3.18 0.77 1.23; O -3.42 0.65 0.44; O -2.67 1.06 -2.04; O 2.55 2.28 1.02; O -1.84 3.07 -0.24"}, "cell 2": {"from_its_crystal_eV": 3.91, "film's_bonds_changed": "none", "neighbours_Å": "O 2.04, O 2.06, O 2.21, Zr 2.47", "guest's_Bader_charge_e": 0.22, "cell's_moment_μB": 1.0, "guest's_Hirshfeld_moment_μB": 0.71, "highest_filled_level": {"over_the_film's_valence_edge_eV": 1.84, "share_on_the_guest": 0.57}, "lowest_empty_level": {"over_the_film's_valence_edge_eV": 3.53, "share_on_the_guest": 0.55}, "atoms_within_3.6_Å_of_the_guest_xyz": "O 0.09 -1.48 -1.39; O -0.20 1.66 1.21; O -1.91 -1.00 0.46; Zr 1.01 0.42 -2.22; O 1.89 1.84 -0.71; Si -2.69 -0.64 -1.00; O -2.45 0.76 -1.78; Zr 1.85 -2.44 -0.75; Zr 0.48 0.85 3.00; O -1.27 0.04 2.89; Si -1.46 2.69 0.87; O 2.37 0.96 1.93; Si -2.27 -0.92 2.09; Si 2.64 1.99 0.73; O 3.10 -1.34 0.36; O 0.83 -3.28 0.71; O 2.48 -0.88 -2.33; O -2.88 1.96 0.69; O -1.00 3.38 -0.54; O 1.31 -0.91 3.19"}}}, "+1": {"mean_from_its_crystal_eV": {"r²SCAN": 2.76, "r²SCAN+rVV10": 2.72, "PBEsol": 2.8}, "mean_from_the_free_atom_eV": {"r²SCAN": -4.34, "r²SCAN+rVV10": -4.85, "PBEsol": -5.58, "HSE06": -3.99, "DD-PBE0": -3.95}, "r²SCAN_lowest_sites": {"cell 1": {"from_its_crystal_eV": 2.63, "the_same_in_VASP_6.6.1_eV": 2.64, "charge_correction_in_that_eV": 0.05, "film's_bonds_changed": {"broken": {"Zr–O": 2}, "made": {"Zr–O": 1}}, "neighbours_Å": "O 2.06, O 2.06, O 2.08, O 2.08, Zr 2.60, O 2.65", "guest's_Bader_charge_e": 0.58, "cell's_moment_μB": 0, "highest_filled_level": {"over_the_film's_valence_edge_eV": 1.8, "share_on_the_guest": 0.63}, "atoms_within_3.6_Å_of_the_guest_xyz": "O 1.36 -1.27 -0.89; O 1.16 1.28 1.13; O -1.46 1.00 1.10; O -1.38 -0.76 -1.37; Zr 0.99 -2.22 0.93; O -1.25 1.97 -1.27; Zr 0.00 0.34 2.72; Si -2.34 1.65 -0.09; Zr -0.76 0.58 -3.00; O 0.99 1.86 -2.46; O 1.51 -1.20 2.61; O -1.46 -0.96 2.92; Si -2.56 -1.89 -1.25"}, "cell 2": {"from_its_crystal_eV": 2.89, "charge_correction_in_that_eV": 0.13, "film's_bonds_changed": "none", "neighbours_Å": "O 2.02, O 2.05, O 2.07, O 2.08, Zr 2.68", "guest's_Bader_charge_e": 0.47, "cell's_moment_μB": 0, "highest_filled_level": {"over_the_film's_valence_edge_eV": 1.23, "share_on_the_guest": 0.59}, "atoms_within_3.6_Å_of_the_guest_xyz": "O -0.43 0.03 -1.97; O 0.08 -0.20 2.04; O 0.86 -1.84 -0.39; O -1.13 1.74 0.22; Si -1.37 -1.03 1.89; Zr -2.48 0.37 -0.95; Zr 1.51 -0.74 -2.20; O -2.67 -0.40 1.11; Si -0.18 3.00 -0.11; Si -0.20 -3.00 0.16; O 2.34 0.89 -1.73; O -0.99 -2.55 1.51; Zr 1.14 1.52 2.55; O 0.34 2.86 -1.64; O 1.01 3.09 1.00"}}}, "+2": {"mean_from_its_crystal_eV": {"r²SCAN": 3.24, "r²SCAN+rVV10": 3.21, "PBEsol": 3.57}, "mean_from_the_free_atom_eV": {"r²SCAN": -3.87, "r²SCAN+rVV10": -4.36, "PBEsol": -4.8, "HSE06": -3.66, "DD-PBE0": -3.69}, "r²SCAN_lowest_sites": {"cell 1": {"from_its_crystal_eV": 2.76, "the_same_in_VASP_6.6.1_eV": 2.8, "charge_correction_in_that_eV": 0.38, "film's_bonds_changed": {"broken": {"Zr–O": 11}, "made": {"Zr–O": 12}}, "neighbours_Å": "O 1.93, O 1.95, O 2.00, O 2.08", "guest's_Bader_charge_e": 1.02, "cell's_moment_μB": 1.0, "guest's_Hirshfeld_moment_μB": 0.68, "highest_filled_level": {"over_the_film's_valence_edge_eV": 1.04, "share_on_the_guest": 0.61}, "lowest_empty_level": {"over_the_film's_valence_edge_eV": 2.12, "share_on_the_guest": 0.59}, "atoms_within_3.6_Å_of_the_guest_xyz": "O 0.64 1.70 -0.67; O 0.93 -1.05 -1.36; O -0.98 -1.61 0.67; O -0.81 0.98 1.65; Zr -2.61 -0.90 -0.32; Zr -1.36 2.50 0.19; O 2.57 -0.25 1.66; O -2.69 1.36 -1.06; Si -0.18 0.88 3.16; O 1.03 -2.61 1.78; Si -0.56 -2.89 1.61; Si 0.88 -2.43 -2.16; Si 1.82 -1.37 2.49; O 0.64 -0.57 3.45"}, "cell 2": {"from_its_crystal_eV": 3.72, "charge_correction_in_that_eV": 0.55, "film's_bonds_changed": "none", "neighbours_Å": "O 2.04, O 2.07, O 2.07, O 2.18", "guest's_Bader_charge_e": 1.05, "cell's_moment_μB": 1.0, "guest's_Hirshfeld_moment_μB": 0.82, "highest_filled_level": {"over_the_film's_valence_edge_eV": 1.01, "share_on_the_guest": 0.67}, "lowest_empty_level": {"over_the_film's_valence_edge_eV": 1.95, "share_on_the_guest": 0.7}, "atoms_within_3.6_Å_of_the_guest_xyz": "O 1.42 -0.11 1.45; O -0.72 1.35 1.38; O -1.44 0.68 -1.33; O 0.67 -1.46 -1.46; Zr -0.07 -0.32 2.92; Si -0.11 2.83 0.98; Si 1.90 -0.72 -2.26; O -0.23 3.10 -0.58; O -0.46 -2.16 2.37; O 2.89 1.68 -0.25; O 1.31 0.53 -3.05; Zr -2.68 -0.67 -2.17"}}}, "+3": {"mean_from_its_crystal_eV": {"r²SCAN": 4.11, "r²SCAN+rVV10": 4.06, "PBEsol": 4.22}, "mean_from_the_free_atom_eV": {"r²SCAN": -3.0, "r²SCAN+rVV10": -3.51, "PBEsol": -4.15, "HSE06": -3.01, "DD-PBE0": -3.08}, "r²SCAN_lowest_sites": {"cell 1": {"from_its_crystal_eV": 3.65, "the_same_in_VASP_6.6.1_eV": 3.71, "charge_correction_in_that_eV": 0.98, "film's_bonds_changed": {"broken": {"Zr–O": 11}, "made": {"Zr–O": 12}}, "neighbours_Å": "O 1.83, O 1.92, O 2.00, O 2.12", "guest's_Bader_charge_e": 1.33, "cell's_moment_μB": 2.0, "guest's_Hirshfeld_moment_μB": 1.24, "highest_filled_level": {"over_the_film's_valence_edge_eV": 0.15, "share_on_the_guest": 0.6}, "lowest_empty_level": {"over_the_film's_valence_edge_eV": 1.45, "share_on_the_guest": 0.58}, "atoms_within_3.6_Å_of_the_guest_xyz": "O 0.48 1.65 -0.62; O 0.99 -1.10 -1.22; O -1.08 -1.55 0.66; O -0.94 1.00 1.62; Zr -2.76 -0.89 -0.30; O 2.42 -0.23 1.68; Zr -1.59 2.66 0.34; O 0.89 -2.56 1.80; O -2.79 1.40 -0.94; Si -0.33 0.91 3.15; Si 0.80 -2.41 -2.14; Si 1.69 -1.34 2.53; Si -0.70 -2.85 1.62; O 0.49 -0.53 3.46"}, "cell 2": {"from_its_crystal_eV": 4.56, "charge_correction_in_that_eV": 1.2, "film's_bonds_changed": {"broken": {"Zr–O": 1}, "made": {"Zr–O": 2}}, "neighbours_Å": "O 2.02, O 2.02, O 2.08, O 2.08, O 2.13, O 2.17", "guest's_Bader_charge_e": 1.34, "cell's_moment_μB": 0, "highest_filled_level": {"over_the_film's_valence_edge_eV": -0.04, "share_on_the_guest": 0.57}, "lowest_empty_level": {"over_the_film's_valence_edge_eV": 2.67, "share_on_the_guest": 0.52}, "atoms_within_3.6_Å_of_the_guest_xyz": "O 1.91 0.49 0.40; O 0.33 1.74 -0.97; O 0.44 -0.64 -1.93; O -1.92 0.13 -0.81; O 0.11 0.55 2.06; O -1.09 -1.79 0.57; Zr 0.48 2.48 1.12; Si -2.43 -1.33 -0.31; Zr -0.93 0.97 -2.60; Si 1.17 -2.13 -2.13; O 2.17 -2.25 -0.83; Zr 2.22 -0.15 2.38; Zr 2.56 1.61 -1.32"}}}}, "run_times": ["relaxations with a learned potential, and not DFT, 20 runs (109 atoms): 5 to 21 s each on one shared H100.", "relaxations at each charge, in r²SCAN at the searches' cutoff, in our DFT code, 2 runs (109 atoms): 276 to 312 s each on one H100.", "relaxations at each charge, in r²SCAN at the searches' cutoff, in our DFT code, 12 runs (109 atoms): 641 to 1,724 s each on 4 vCPUs (AMD EPYC 9755, AMD EPYC 9845).", "single points in r²SCAN, then r²SCAN+rVV10, then PBEsol, with the search for lower states, in our DFT code, 12 runs (108 to 109 atoms): 109 to 334 s each on 8 vCPUs (AMD EPYC, AMD EPYC 9755, Intel Xeon).", "single points in HSE06, then DD-PBE0, with the search for lower states, in our DFT code, 2 runs (108 atoms): 16 to 18 s each on one H200.", "relaxations of the film with the guest taken out, in r²SCAN at the searches' cutoff, in our DFT code, 2 runs (108 atoms): 405 to 440 s each on 4 vCPUs (Intel Xeon).", "single points in r²SCAN, with the search for lower states, in our DFT code, 2 runs (108 atoms): 81 to 242 s each on 8 vCPUs (Intel Xeon 6975P-C).", "single points in HSE06, then DD-PBE0, with the search for lower states, in our DFT code, 10 runs (109 atoms): 31 to 57 s each on one H100.", "the free atom in r²SCAN, in our DFT code (1 atoms): 272 s on 8 vCPUs (AMD EPYC).", "the free atom in r²SCAN+rVV10, in our DFT code (1 atoms): 353 s on 8 vCPUs (AMD EPYC).", "the free atom in PBEsol, in our DFT code (1 atoms): 389 s on 8 vCPUs (AMD EPYC).", "the free atom in HSE06, in our DFT code (1 atoms): 138 s on 8 vCPUs (AMD EPYC).", "the free atom in DD-PBE0, in our DFT code (1 atoms): 127 s on 8 vCPUs (AMD EPYC).", "the guest's own crystal, relaxed in r²SCAN, in our DFT code (1 atoms): 13 s on 8 vCPUs (AMD EPYC).", "the guest's own crystal, relaxed in r²SCAN+rVV10, in our DFT code (1 atoms): 15 s on 8 vCPUs (AMD EPYC).", "the guest's own crystal, relaxed in PBEsol, in our DFT code (1 atoms): 10 s on 8 vCPUs (AMD EPYC)."]}